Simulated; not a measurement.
{"formula": "SrBi2O4", "space_group": "R-3m", "property": "Seebeck coefficient against doping and temperature", "of": {"carriers": "holes"}, "method": {"name": "Boltzmann equation at a constant relaxation time, on HSE06's bands with spin–orbit coupling, as our own script fitted them to its levels and r²SCAN's", "program": "The DFT code and BoltzTraP2 26.3.1", "known_error": "In our only tests with gaps over 1 eV in r²SCAN, on three oxides and TiCoSb, whose gaps reach 2.2 eV, it fell short of all 14 measured coefficients, typically by a third. Our checks add no k-points between the lines that a note describes, so a value can occasionally be off by several times what they show, above all where many bands cross near an edge, as in a supercell."}, "notes": ["Each mass is that of one parabolic band with as many holes and the same conductivity or Seebeck coefficient.", "While one sign of carrier conducts, the coefficient depends on how the relaxation time changes with energy, and not on its length. The second set of values has scattering in proportion to the density of states, which in doped crystals missed measurements by more, nearly always falling short, and sometimes had the wrong sign.", "The highest power factor is sought among the dopings of 10¹⁷ to 10²¹ per cm³ that give the coefficient the carriers' own sign, and leave the Fermi level within 0.5 eV of the gap.", "Doping only moves the Fermi level in the static crystal's bands, which is crude at 10²¹ per cm³. Phonon drag and polarons are left out, and whether the crystal can be so doped or so heated isn't calculated.", "The remaining notes are on the crystal's structure and ground state.", "Without spin–orbit coupling, a wide gap in r²SCAN+rVV10 of an oxide of Bi is typically within about 10% of the measured edge of absorption."], "caution": "Some of these results are doubtful; see the notes after them.", "values": {"net_doping_per_cm3": [1e+18, 1e+19, 1e+20, 1e+21], "seebeck_coefficient_microvolt_per_K": {"300 K": [620, 421, 224, 67], "600 K": [693, 495, 298, 121], "900 K": [740, 542, 344, 157]}, "seebeck_coefficient_with_scattering_by_density_of_states_microvolt_per_K": {"300 K": [611, 413, 214, 26], "600 K": [662, 464, 265, 76], "900 K": [698, 500, 302, 110]}, "seebeck_coefficient_by_axis_microvolt_per_K": {"a": {"300 K": [620, 421, 224, 67], "600 K": [693, 495, 298, 121], "900 K": [740, 542, 344, 157]}, "c": {"300 K": [null, null, null, null], "600 K": [null, null, null, null], "900 K": [null, null, null, null]}}, "conductivity_over_relaxation_time_1e18_per_ohm_m_s": {"300 K": [0.023, 0.23, 2.2, 21], "600 K": [0.021, 0.21, 2.1, 20], "900 K": [0.02, 0.2, 1.9, 18]}, "conductivity_over_relaxation_time_by_axis_1e18_per_ohm_m_s": {"a": {"300 K": [0.034, 0.34, 3.4, 31], "600 K": [0.032, 0.32, 3.2, 30], "900 K": [0.029, 0.29, 2.9, 27]}, "c": {"300 K": [null, null, null, null], "600 K": [null, null, null, null], "900 K": [null, null, null, null]}}, "fermi_level_below_the_valence_band_top_eV": {"300 K": [-0.13, -0.07, -0.01, 0.13], "600 K": [-0.31, -0.19, -0.06, 0.11], "900 K": [-0.5, -0.32, -0.14, 0.08]}, "conductivity_mass_in_electron_masses": {"300 K": [1.3, 1.3, 1.3, 1.4], "600 K": [1.3, 1.3, 1.3, 1.4], "900 K": [1.4, 1.4, 1.4, 1.6]}, "seebeck_mass_in_electron_masses": {"300 K": [2.7, 2.6, 2.5, 2.3], "600 K": [2.4, 2.4, 2.3, 2.3], "900 K": [2.3, 2.3, 2.2, 2.2]}, "highest_power_factor_over_relaxation_time_1e10_W_per_m_K2_s": {"300 K": 12, "600 K": 29, "900 K": 45}, "doping_at_that_power_factor_per_cm3": {"300 K": 2e+20, "600 K": 7e+20, "900 K": 9e+20}, "seebeck_coefficient_at_that_power_factor_microvolt_per_K": {"300 K": 166, "600 K": 144, "900 K": 163}, "gap_of_these_bands_eV": 3.08}, "structure": {"cell": {"a": 3.966, "c": 29.43}, "sites": [["Sr", "3a", 0, 0, 0], ["Bi", "6c", 0, 0, 0.2275], ["O", "6c", 0, 0, 0.1041], ["O", "6c", 0, 0, 0.2957]], "relaxed_in": "r²SCAN+rVV10", "starting_structure": "a calculated one from the Alexandria database"}, "ground_state": {"method": "r²SCAN+rVV10", "program": "dft", "energy_above_hull_meV_per_atom": 72, "magnetic_order": "none"}, "notes_on_the_results": {"notes": ["The bands are r²SCAN's, corrected by a fit to HSE06's own levels at 51 k-points. Near the edges the fit misses a point that is left out of it by about 2 meV, on average.", "The bands have a gap of 3.08 eV, against a gap of 2.56 eV in r²SCAN with spin–orbit coupling.", "Within 0.3 eV of their top, the valence bands have maxima at a point near k = (0.33, 0.33, 0) (2 valleys) and at a point near k = (0.33, 0.33, 0.5) (2 valleys, 0.15 eV lower). Here k is in the reciprocal axes of the conventional cell. Valleys with a barrier of under 15 meV between them count as one. Where two bands cross, the interpolation can make the crossing look like a valley.", "The sums count the calculated bands' states within 1.2 eV of the band edges, with BoltzTraP2's limit on the Fermi function's argument (fd._FD_XMAX) set to 60. For the second set, our script finds the mean squared velocity at each energy in bins of 0.005 meV, on up to eight randomly shifted k-meshes.", "BoltzTraP2 interpolated the bands from 706 k-points that symmetry leaves distinct, and misses further points near the edges by about 1 meV. The crystal's lattice planes lie up to 9.8 Å apart, so each k-point near a band edge was put on a line of 16 across the zone, at right angles to those planes. As a check, the sums were repeated with lines of half as many, and with a Fourier series that is smoother from one line to the next, each time with other random shifts. That changes the given tables of Seebeck coefficients and conductivities by 5% or less, with a coefficient's size taken as at least 86 μV/K and at most 500. The values along an axis are null wherever it conducts under 2% as well as the best, since the fit's errors of a few meV can exceed the bands' own dispersion along it.", "The values without an axis are for grains of all orientations side by side. It can conduct under 5% as well along c as it does at best, so the coefficient there is of little use.", "The remaining notes are on the crystal's structure and ground state.", "The crystal lies 72 meV per atom above another structure of this formula, one from the Materials Project in space group C2/m."]}, "run_times": {"this_property": ["r²SCAN single point, 2 runs (7 atoms): 6 s (100 k-points) and 10 s (392 k-points) on 4 vCPUs (Intel Xeon).", "r²SCAN single point with band energies, 2 runs (7 atoms, 100 k-points): 8 s (bands at 25 k-points) and 10 s (bands at 60 k-points) on 4 vCPUs (Intel Xeon).", "r²SCAN+SOC single point with band energies, 2 runs (7 atoms, 100 k-points): 5 s (bands at 48 k-points) and 9 s (bands at 140 k-points) on 16 vCPUs (AMD EPYC).", "r²SCAN+SOC single point with band energies, 2 runs (7 atoms, 100 k-points): 16 s (bands at 8 k-points) and 16 s (bands at 17 k-points) on 4 vCPUs (Intel Xeon).", "Gaussian-process model of a hybrid's correction to the bands, 3 runs: 1 to 2 s each on 4 vCPUs (AMD EPYC), summing to 4 s.", "HSE06+SOC single point with band energies, 2 runs (7 atoms, 49 k-points, light settings): 34 s (bands at 19 k-points) and 74 s (bands at 24 k-points) on 16 vCPUs.", "r²SCAN+SOC single point with band energies, 3 runs (7 atoms, 100 k-points): from 40 s to 60 s (both of those: bands at 184 k-points) on 16 vCPUs (Intel Xeon), summing to 2.4 min.", "BoltzTraP2, band interpolation and Boltzmann transport, 3 runs (7 atoms, 4 bands): from 8 s (362 irreducible k-points) to 13 s (706 irreducible k-points) on 4 vCPUs (AMD EPYC), summing to 34 s.", "BoltzTraP2, band interpolation and search for valleys (7 atoms, 4 bands, 161 irreducible k-points): 3 s on 4 vCPUs (AMD EPYC).", "Together these used 79 vCPU-minutes."]}}